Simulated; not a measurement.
{"formula": "Ta2Te3", "space_group": "P2_1/m", "property": "optical response and colour of a metal", "method": {"name": "r²SCAN+rVV10", "program": "dft", "known_error": "In our tests on 21 metals, its reflectance near 633 nm missed the measured one by 4 percentage points in the median, but by 19 to 28 in copper, TiN and AuAl₂, and in an earlier test by 38 in VN."}, "notes": ["The spectrum is that of independent particles, without local fields or spin–orbit coupling. The free electrons' damping isn't calculated, but taken as 0.1 eV. The transitions between bands are smeared by 0.1 eV, and their lifetimes, which would smooth peaks and dips, are left out.", "A reflectance is a flat surface's at normal incidence, and the colour is that of its mirror reflection in daylight. They and ε are means over polarisations. The film is free-standing and has that mean ε, and the sunlight is AM1.5G. The sphere is far smaller than the wavelength, and a value for a range is a mean over photon energy. The dip is the lowest clear local minimum from 390 to 750 nm, and its place is only rough.", "Local fields would change ε most for light polarised perpendicular to its layers.", "The lowest plasmon is taken as the first energy at which ε₁ rises through zero with an ε₂ under 2, or under 5 if that zero is sharp. The strongest peak of energy loss can lie far higher. Over 8 eV ε₁ often grazes zero, so the plasmon can be many eV wide, and another zero could have counted. Its energy hasn't been tested against measurement."], "caution": "The crystal's structure or ground state is in some doubt; see the notes after the results.", "values": {"unscreened_plasma_energy_of_free_electrons_eV": 1.8, "least_unscreened_plasma_energy_over_polarisations_eV": 1.24, "polarisation_of_plasmon_and_onset": "in the direction in which the crystal conducts best", "lowest_plasmon_eV": 18.77, "interband_onset_eV": null, "reflectance_percent": {"450 nm": 37, "550 nm": 36, "633 nm": 40, "650 nm": 40}, "permittivity_at_633_nm": {"ε1": 6.9, "ε2": 10}, "dip_in_reflectance": {"wavelength_nm": 520, "reflectance_percent": 35}, "interband_ε2": {"0.5 eV": 20, "0.75 eV": 18, "1 eV": 13, "1.25 eV": 10, "1.5 eV": 12, "2 eV": 9.8, "3 eV": 11, "5 eV": 12}, "colour_CIELAB": {"L*": 67, "a*": 4, "b*": 0, "C*": 4}, "sunlight_absorbed_by_an_opaque_piece_percent": 60, "daylight_through_a_10_nm_film_percent": 42, "width_of_hyperbolic_range_eV": 0.0, "absorption_of_a_small_sphere_in_water_um2_per_um3": {"400 to 700 nm": 10, "700 to 1350 nm": 4.5}, "mean_interband_ε2_from_800_to_2500_nm": 14}, "structure": {"cell": {"a": 7.658, "b": 3.578, "c": 10.268, "beta": 111.04}, "sites": [["Ta", "2e", -0.0002, 0.25, 0.3777], ["Ta", "2e", 0.8699, 0.25, 0.0243], ["Te", "2e", 0.2401, 0.25, 0.199], ["Te", "2e", 0.2658, 0.25, 0.8212], ["Te", "2e", 0.7199, 0.25, 0.4851]], "relaxed_in": "r²SCAN+rVV10", "starting_structure": "a calculated one from the Alexandria database"}, "ground_state": {"method": "r²SCAN+rVV10", "program": "dft", "energy_above_hull_meV_per_atom": 60, "magnetic_order": "none"}, "notes_on_the_results": {"notes": ["The free electrons' plasma energy is 1.80 eV (2.6 along b, 1.3 nearly perpendicular to the ab plane and 1.2 at 5° from a). The plasmon is given for light polarised in the direction in which the crystal conducts best. That polarisation's ε₁ first rises through zero at 0.97 eV, but with an ε₂ of 15 that is too damped to count as a plasmon. The lowest zero that is sharp, or has little loss, is the plasmon at 18.77 eV.", "Up to 8 eV, the mean ε₂ of the transitions between bands has a local peak of 12 at 3.8 eV. For light polarised in the direction in which the crystal conducts best, the ε₂ of the transitions between bands is already over 1 at 0.3 eV, the lowest energy that is looked at, so no onset is given. A clear window, in which it stays under 1 just above the plasmon, is looked for only where the plasmon lies under 5 eV.", "At 633 nm, by axis, ε is 0.89 + 15i along b, 6.9 + 10i nearly perpendicular to the ab plane and 13 + 5.0i at 3° from a. Depending on the polarisation, the reflectance runs from 34 to 48%, a contrast of 15 points by the unrounded values.", "The absorption of a small sphere of it in water has no strong, clear peak between 0.5 and 5 eV, but rises to 36 μm² per μm³ by 5 eV. The sphere's plasmon needs ε₁ near −3.5 and a small ε₂.", "From 5.11 eV to 6.45 eV, ε₁ is negative for one polarisation and positive for another, and that is the widest of several such stretches. But to count as hyperbolic it has to be larger in size than ε₂ in both, and no such range is 0.05 eV wide. Within that stretch it comes nearest at 5.40 eV, where ε is −1.7 + 9.4i at 12° from c and 2.7 + 13i at 33° from a.", "The remaining notes are on the crystal's structure and ground state.", "The crystal lies 60 meV per atom above another structure of this formula, a measured one (COD 1539830) in space group C2/m."]}, "run_times": {"this_property": ["r²SCAN+rVV10 single point with independent-particle optics (10 atoms, 240 k-points, 120-point k-mesh for the optics, 168 bands, k·p interpolation between the k-points): 38 s on 16 vCPUs (AMD EPYC)."]}}